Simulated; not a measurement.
{"material": "amorphous Ga₀.₉In₀.₁O₁.₅ on 4H-SiC", "family": "amorphous insulators on GaN and silicon carbide", "design": {"channel": "4H-SiC", "host": "Ga", "guest": "In", "share": 0.1, "nitrogen": 0}, "what": "one periodic stack of amorphous Ga₀.₉In₀.₁O₁.₅ and 4H-SiC(0001), with two interfaces", "formula": "Ga41In5C120H24O81Si120", "method": "Quenched from the melt with the learned potential PET-MAD, and partly relaxed in r²SCAN with the channel's inner planes held. The barriers use this stack's line-up, HSE06 edges for the channel, and dielectric-dependent PBE0 edges for the vibrating glass. The channel is two mirrored halves, whose backs are capped with hydrogen and face each other across a gap.", "check_against_measurements": {"summary": "Barriers for holes were compared with 18 photoemission values from three groups, mostly of simple oxides on GaN. A change of insulator within one group's values was 0.63 eV off, against 1.03 eV for predicting no change, but among the metal oxides alone it was hardly better than predicting no change. Barriers for electrons failed the same check (1.6 eV off, no better than no change), and oxynitrides, the interface's own dipole and the other properties are unchecked.", "properties": {"barrier for holes": {"bar": "missed, with an error in a change of 0.63 eV, where 0.5 was allowed and predicting no change gives 1.03", "least_change_taken_as_resolved": "0.65 eV"}}, "failed": {"barrier for electrons": "an error in a change of 1.63 eV, against a bar of 0.50 and 1.60 for predicting no change"}}, "known_limit": "Against 12 measured cases on GaN and SiC, ten of this method's conduction edges were within about 0.8 eV, as often high as low. MgO's was about 3 eV too low, and that of an oxide of Al and Ti 1.5 eV too high. So a change in the barrier for electrons between insulators was no better than predicting none.", "caveats": ["By our own rule, a cell is partly crystallised if its cations' strongest Bragg peak is over half a perfect crystal's. Glassy ones have 0.15 to 0.4 of it, and some lie between.", "The hybrid's gaps of these glasses can miss those of real films by about 2 eV either way. Silica's is 9.9 eV against a measured 8.9 (Afanas'ev and Stesmans, 2000), and MgO's barriers on GaN are 2.3 eV for holes and 0.1 for electrons, against a measured 1.2 and 2.8 (Supardan and colleagues, 2019)."], "quench_ps": 13.8, "partly_crystallised": false, "strongest_bragg_peak_of_the_cations": 0.22, "barriers_ev": {"electrons": -1.264, "holes": 2.454}, "r2scan_gap_at_one_k_point_ev": 1.498, "largest_force_left_ev_angstrom": 0.089, "structure_from_learned_potential": {"lattice_angstrom": [[9.228, 5.328, 0.0], [-9.228, 5.328, 0.0], [0.0, 0.0, 47.547]], "sites_fractional": [["Si", 0.0008, 0.5035, 0.5762], ["Si", 0.1692, 0.8338, 0.5763], ["Si", 0.0013, 0.0053, 0.5764], ["Si", 0.164, 0.3355, 0.5763], ["Si", 0.3303, 0.6652, 0.5773], ["Si", 0.3321, 0.1669, 0.5755], ["Si", 0.4958, 0.4977, 0.5771], ["Si", 0.6651, 0.8354, 0.5761], ["Si", 0.4978, 0.0019, 0.576], ["Si", 0.6645, 0.3364, 0.5765], ["Si", 0.8325, 0.6699, 0.577], ["Si", 0.8339, 0.1706, 0.5757], ["C", 0.1666, 0.6676, 0.5628], ["C", 0.3318, 0.0008, 0.5623], ["C", 0.1663, 0.1698, 0.5632], ["C", 0.332, 0.5008, 0.5634], ["C", 0.4972, 0.8333, 0.5637], ["C", 0.4987, 0.3341, 0.5629], ["C", 0.6646, 0.6661, 0.5637], ["C", 0.8336, 0.0026, 0.5629], ["C", 0.666, 0.1693, 0.5632], ["C", 0.833, 0.5032, 0.5639], ["C", 0.0005, 0.8358, 0.564], ["C", 0.9998, 0.3367, 0.5626], ["Si", 0.1669, 0.6668, 0.5234], ["Si", 0.333, 1.0, 0.5232], ["Si", 0.1664, 0.1672, 0.5234], ["Si", 0.3331, 0.5003, 0.5237], ["Si", 0.4992, 0.833, 0.5238], ["Si", 0.4998, 0.3335, 0.5234], ["Si", 0.6662, 0.6662, 0.5238], ["Si", 0.8334, 0.0005, 0.5234], ["Si", 0.6664, 0.1672, 0.5235], ["Si", 0.8332, 0.5007, 0.5237], ["Si", 1.0, 0.8337, 0.5238], ["Si", 0.0001, 0.3341, 0.5233], ["C", 0.1667, 0.5, 0.5103], ["C", 0.3333, 0.8333, 0.5103], ["C", 0.1667, 1.0, 0.5103], ["C", 0.3333, 0.3333, 0.5103], ["C", 0.5, 0.6667, 0.5103], ["C", 0.5, 0.1667, 0.5103], ["C", 0.6667, 0.5, 0.5103], ["C", 0.8333, 0.8333, 0.5103], ["C", 0.6667, 1.0, 0.5103], ["C", 0.8333, 0.3333, 0.5103], ["C", 0.0, 0.6667, 0.5103], ["C", 0.0, 0.1667, 0.5103], ["Si", 0.1667, 0.5, 0.4704], ["Si", 0.3333, 0.8333, 0.4704], ["Si", 0.1667, 1.0, 0.4704], ["Si", 0.3333, 0.3333, 0.4704], ["Si", 0.5, 0.6667, 0.4704], ["Si", 0.5, 0.1667, 0.4704], ["Si", 0.6667, 0.5, 0.4704], ["Si", 0.8333, 0.8333, 0.4704], ["Si", 0.6667, 1.0, 0.4704], ["Si", 0.8333, 0.3333, 0.4704], ["Si", 0.0, 0.6667, 0.4704], ["Si", 0.0, 0.1667, 0.4704], ["C", 0.1667, 0.6667, 0.4572], ["C", 0.3333, 0.0, 0.4572], ["C", 0.1667, 0.1667, 0.4572], ["C", 0.3333, 0.5, 0.4572], ["C", 0.5, 0.8333, 0.4572], ["C", 0.5, 0.3333, 0.4572], ["C", 0.6667, 0.6667, 0.4572], ["C", 0.8333, 0.0, 0.4572], ["C", 0.6667, 0.1667, 0.4572], ["C", 0.8333, 0.5, 0.4572], ["C", 0.0, 0.8333, 0.4572], ["C", 0.0, 0.3333, 0.4572], ["Si", 0.1667, 0.6667, 0.4175], ["Si", 0.3333, 0.0, 0.4175], ["Si", 0.1667, 0.1667, 0.4175], ["Si", 0.3333, 0.5, 0.4175], ["Si", 0.5, 0.8333, 0.4175], ["Si", 0.5, 0.3333, 0.4175], ["Si", 0.6667, 0.6667, 0.4175], ["Si", 0.8333, 0.0, 0.4175], ["Si", 0.6667, 0.1667, 0.4175], ["Si", 0.8333, 0.5, 0.4175], ["Si", 0.0, 0.8333, 0.4175], ["Si", 0.0, 0.3333, 0.4175], ["C", 1.0, 0.5, 0.4044], ["C", 0.1667, 0.8333, 0.4044], ["C", 0.0, 0.0, 0.4044], ["C", 0.1667, 0.3333, 0.4044], ["C", 0.3333, 0.6667, 0.4044], ["C", 0.3333, 0.1667, 0.4044], ["C", 0.5, 0.5, 0.4044], ["C", 0.6667, 0.8333, 0.4044], ["C", 0.5, 1.0, 0.4044], ["C", 0.6667, 0.3333, 0.4044], ["C", 0.8333, 0.6667, 0.4044], ["C", 0.8333, 0.1667, 0.4044], ["Si", 1.0, 0.5, 0.3645], ["Si", 0.1667, 0.8333, 0.3645], ["Si", 0.0, 0.0, 0.3645], ["Si", 0.1667, 0.3333, 0.3645], ["Si", 0.3333, 0.6667, 0.3645], ["Si", 0.3333, 0.1667, 0.3645], ["Si", 0.5, 0.5, 0.3645], ["Si", 0.6667, 0.8333, 0.3645], ["Si", 0.5, 1.0, 0.3645], ["Si", 0.6667, 0.3333, 0.3645], ["Si", 0.8333, 0.6667, 0.3645], ["Si", 0.8333, 0.1667, 0.3645], ["C", 0.1667, 0.6667, 0.3513], ["C", 0.3333, 0.0, 0.3513], ["C", 0.1667, 0.1667, 0.3513], ["C", 0.3333, 0.5, 0.3513], ["C", 0.5, 0.8333, 0.3513], ["C", 0.5, 0.3333, 0.3513], ["C", 0.6667, 0.6667, 0.3513], ["C", 0.8333, 0.0, 0.3513], ["C", 0.6667, 0.1667, 0.3513], ["C", 0.8333, 0.5, 0.3513], ["C", 0.0, 0.8333, 0.3513], ["C", 0.0, 0.3333, 0.3513], ["H", 0.1667, 0.6667, 0.3288], ["H", 0.3333, 0.0, 0.3288], ["H", 0.1667, 0.1667, 0.3288], ["H", 0.3333, 0.5, 0.3288], ["H", 0.5, 0.8333, 0.3288], ["H", 0.5, 0.3333, 0.3288], ["H", 0.6667, 0.6667, 0.3288], ["H", 0.8333, 0.0, 0.3288], ["H", 0.6667, 0.1667, 0.3288], ["H", 0.8333, 0.5, 0.3288], ["H", 0.0, 0.8333, 0.3288], ["H", 0.0, 0.3333, 0.3288], ["Si", 0.0017, 0.506, 0.9981], ["Si", 0.1694, 0.8354, 0.0004], ["Si", 0.0016, 0.0017, 0.9999], ["Si", 0.1718, 0.3354, 0.9991], ["Si", 0.3349, 0.6695, 0.9996], ["Si", 0.3373, 0.1725, 0.9985], ["Si", 0.5039, 0.5054, 0.0012], ["Si", 0.6669, 0.8354, 0.0012], ["Si", 0.5083, 0.0033, 0.9994], ["Si", 0.6692, 0.3373, 0.999], ["Si", 0.8336, 0.6679, 0.0028], ["Si", 0.8381, 0.1668, 0.9985], ["C", 0.168, 0.6688, 0.0132], ["C", 0.338, 0.0036, 0.0116], ["C", 0.1693, 0.1677, 0.0131], ["C", 0.3354, 0.5033, 0.0129], ["C", 0.5013, 0.8356, 0.0139], ["C", 0.5023, 0.3363, 0.0134], ["C", 0.6685, 0.6707, 0.0144], ["C", 0.8348, 0.0015, 0.0135], ["C", 0.6722, 0.1704, 0.0119], ["C", 0.835, 0.5009, 0.0136], ["C", 0.0034, 0.8359, 0.0134], ["C", 0.0024, 0.3369, 0.0112], ["Si", 0.1666, 0.6667, 0.0527], ["Si", 0.3342, 0.0007, 0.0523], ["Si", 0.1674, 0.167, 0.0526], ["Si", 0.3332, 0.5003, 0.0527], ["Si", 0.5, 0.8338, 0.0531], ["Si", 0.5001, 0.3335, 0.0528], ["Si", 0.6666, 0.6673, 0.0536], ["Si", 0.8336, 0.0007, 0.0529], ["Si", 0.6679, 0.1673, 0.0523], ["Si", 0.8336, 0.4995, 0.0529], ["Si", 0.0011, 0.8342, 0.0531], ["Si", 0.0002, 0.334, 0.0519], ["C", 0.1667, 0.5, 0.0661], ["C", 0.3333, 0.8333, 0.0661], ["C", 0.1667, 1.0, 0.0661], ["C", 0.3333, 0.3333, 0.0661], ["C", 0.5, 0.6667, 0.0661], ["C", 0.5, 0.1667, 0.0661], ["C", 0.6667, 0.5, 0.0661], ["C", 0.8333, 0.8333, 0.0661], ["C", 0.6667, 1.0, 0.0661], ["C", 0.8333, 0.3333, 0.0661], ["C", 0.0, 0.6667, 0.0661], ["C", 0.0, 0.1667, 0.0661], ["Si", 0.1667, 0.5, 0.1059], ["Si", 0.3333, 0.8333, 0.1059], ["Si", 0.1667, 1.0, 0.1059], ["Si", 0.3333, 0.3333, 0.1059], ["Si", 0.5, 0.6667, 0.1059], ["Si", 0.5, 0.1667, 0.1059], ["Si", 0.6667, 0.5, 0.1059], ["Si", 0.8333, 0.8333, 0.1059], ["Si", 0.6667, 1.0, 0.1059], ["Si", 0.8333, 0.3333, 0.1059], ["Si", 0.0, 0.6667, 0.1059], ["Si", 0.0, 0.1667, 0.1059], ["C", 0.1667, 0.6667, 0.1192], ["C", 0.3333, 0.0, 0.1192], ["C", 0.1667, 0.1667, 0.1192], ["C", 0.3333, 0.5, 0.1192], ["C", 0.5, 0.8333, 0.1192], ["C", 0.5, 0.3333, 0.1192], ["C", 0.6667, 0.6667, 0.1192], ["C", 0.8333, 0.0, 0.1192], ["C", 0.6667, 0.1667, 0.1192], ["C", 0.8333, 0.5, 0.1192], ["C", 0.0, 0.8333, 0.1192], ["C", 0.0, 0.3333, 0.1192], ["Si", 0.1667, 0.6667, 0.1589], ["Si", 0.3333, 0.0, 0.1589], ["Si", 0.1667, 0.1667, 0.1589], ["Si", 0.3333, 0.5, 0.1589], ["Si", 0.5, 0.8333, 0.1589], ["Si", 0.5, 0.3333, 0.1589], ["Si", 0.6667, 0.6667, 0.1589], ["Si", 0.8333, 0.0, 0.1589], ["Si", 0.6667, 0.1667, 0.1589], ["Si", 0.8333, 0.5, 0.1589], ["Si", 0.0, 0.8333, 0.1589], ["Si", 0.0, 0.3333, 0.1589], ["C", 1.0, 0.5, 0.172], ["C", 0.1667, 0.8333, 0.172], ["C", 0.0, 0.0, 0.172], ["C", 0.1667, 0.3333, 0.172], ["C", 0.3333, 0.6667, 0.172], ["C", 0.3333, 0.1667, 0.172], ["C", 0.5, 0.5, 0.172], ["C", 0.6667, 0.8333, 0.172], ["C", 0.5, 1.0, 0.172], ["C", 0.6667, 0.3333, 0.172], ["C", 0.8333, 0.6667, 0.172], ["C", 0.8333, 0.1667, 0.172], ["Si", 1.0, 0.5, 0.2118], ["Si", 0.1667, 0.8333, 0.2118], ["Si", 0.0, 0.0, 0.2118], ["Si", 0.1667, 0.3333, 0.2118], ["Si", 0.3333, 0.6667, 0.2118], ["Si", 0.3333, 0.1667, 0.2118], ["Si", 0.5, 0.5, 0.2118], ["Si", 0.6667, 0.8333, 0.2118], ["Si", 0.5, 1.0, 0.2118], ["Si", 0.6667, 0.3333, 0.2118], ["Si", 0.8333, 0.6667, 0.2118], ["Si", 0.8333, 0.1667, 0.2118], ["C", 0.1667, 0.6667, 0.2251], ["C", 0.3333, 0.0, 0.2251], ["C", 0.1667, 0.1667, 0.2251], ["C", 0.3333, 0.5, 0.2251], ["C", 0.5, 0.8333, 0.2251], ["C", 0.5, 0.3333, 0.2251], ["C", 0.6667, 0.6667, 0.2251], ["C", 0.8333, 0.0, 0.2251], ["C", 0.6667, 0.1667, 0.2251], ["C", 0.8333, 0.5, 0.2251], ["C", 0.0, 0.8333, 0.2251], ["C", 0.0, 0.3333, 0.2251], ["H", 0.1667, 0.6667, 0.2476], ["H", 0.3333, 0.0, 0.2476], ["H", 0.1667, 0.1667, 0.2476], ["H", 0.3333, 0.5, 0.2476], ["H", 0.5, 0.8333, 0.2476], ["H", 0.5, 0.3333, 0.2476], ["H", 0.6667, 0.6667, 0.2476], ["H", 0.8333, 0.0, 0.2476], ["H", 0.6667, 0.1667, 0.2476], ["H", 0.8333, 0.5, 0.2476], ["H", 0.0, 0.8333, 0.2476], ["H", 0.0, 0.3333, 0.2476], ["O", 0.6625, 0.3424, 0.9648], ["Ga", 0.0549, 0.1694, 0.9454], ["Ga", 0.8016, 0.8004, 0.6971], ["In", 0.6653, 0.1673, 0.6362], ["Ga", 0.3452, 0.8406, 0.9497], ["O", 0.0522, 0.46, 0.7745], ["O", 0.5684, 0.136, 0.7125], ["O", 0.1493, 0.4915, 0.8312], ["O", 0.6298, 0.6379, 0.7079], ["O", 0.006, 0.5102, 0.6109], ["O", 0.9386, 0.8811, 0.865], ["O", 0.1086, 0.7025, 0.8479], ["O", 0.3209, 0.8584, 0.6588], ["Ga", 0.4568, 0.6466, 0.6975], ["Ga", 0.48, 0.3256, 0.6377], ["O", 0.4776, 0.1581, 0.654], ["Ga", 0.8269, 0.8471, 0.6272], ["O", 0.5685, 0.4674, 0.9171], ["Ga", 0.1049, 0.0762, 0.7811], ["Ga", 0.34, 0.5016, 0.6375], ["O", 0.8571, 0.7077, 0.8167], ["Ga", 0.9524, 0.8999, 0.9038], ["O", 0.7765, 0.4604, 0.7108], ["O", 0.5206, 0.5157, 0.9668], ["O", 0.6584, 0.0324, 0.6681], ["O", 0.8523, 0.3465, 0.6549], ["O", 0.3112, 0.3383, 0.874], ["Ga", 0.5081, 0.349, 0.9496], ["O", 0.6346, 0.4616, 0.6611], ["O", 0.1662, 1.0, 0.655], ["Ga", 0.3256, 0.0033, 0.6331], ["Ga", 0.5965, 0.9217, 0.8293], ["Ga", 0.749, 0.2786, 0.7213], ["O", 0.7716, 0.8775, 0.9174], ["O", 0.6734, 0.84, 0.6099], ["In", 0.0923, 0.4502, 0.6976], ["O", 0.4918, 0.0111, 0.61], ["O", 0.6446, 0.0966, 0.8156], ["O", 0.0428, 0.1803, 0.807], ["Ga", 0.1802, 0.6497, 0.7624], ["Ga", 0.4729, 0.9758, 0.6859], ["O", 0.9978, 0.0019, 0.9658], ["Ga", 0.1406, 0.86, 0.6817], ["O", 0.8353, 0.6719, 0.9685], ["O", 0.0982, 0.9844, 0.8165], ["O", 0.3054, 0.4376, 0.7828], ["Ga", 0.5127, 0.9608, 0.8928], ["Ga", 0.9779, 0.4877, 0.8468], ["Ga", 0.9905, 0.6783, 0.9481], ["O", 0.8297, 0.9726, 0.7119], ["O", 0.8411, 0.1875, 0.6099], ["O", 0.8833, 0.617, 0.7639], ["O", 0.1793, 0.329, 0.9653], ["In", 0.2854, 0.3322, 0.7428], ["O", 0.3351, 0.6804, 0.9656], ["O", 0.5178, 0.9931, 0.9646], ["O", 0.1884, 0.8322, 0.6105], ["Ga", 0.5044, 0.8897, 0.7443], ["Ga", 0.8409, 0.0863, 0.6811], ["O", 0.2744, 0.1409, 0.7598], ["O", 0.9763, 0.1656, 0.8653], ["Ga", 0.9659, 0.04, 0.8367], ["O", 0.8351, 0.6821, 0.6124], ["O", 0.4545, 0.0178, 0.7609], ["O", 0.7608, 0.9032, 0.8303], ["O", 0.2911, 0.4871, 0.714], ["Ga", 0.2577, 0.6964, 0.8271], ["O", 0.4773, 0.4783, 0.6113], ["Ga", 0.0597, 0.7967, 0.8204], ["Ga", 0.8057, 0.7291, 0.7805], ["Ga", 0.451, 0.6294, 0.7856], ["Ga", 0.929, 0.6268, 0.7262], ["O", 0.8387, 0.8885, 0.6633], ["O", 0.6935, 0.0018, 0.7594], ["O", 0.6594, 0.3455, 0.6112], ["O", 0.3745, 0.7082, 0.7593], ["O", 0.3545, 0.8703, 0.9131], ["O", 0.2969, 0.9596, 0.7068], ["Ga", 0.8758, 0.2307, 0.8913], ["Ga", 0.8751, 0.4542, 0.7828], ["O", 0.4661, 0.6421, 0.6605], ["In", 0.8407, 0.5271, 0.6423], ["O", 0.8469, 0.4389, 0.8192], ["O", 0.3116, 0.32, 0.6526], ["O", 0.0972, 0.6165, 0.7258], ["O", 0.3146, 0.6463, 0.6118], ["Ga", 0.8758, 0.0401, 0.7478], ["O", 0.9991, 0.0081, 0.6113], ["O", 0.9248, 0.9155, 0.7671], ["O", 0.619, 0.6572, 0.7732], ["O", 0.4843, 0.8285, 0.7081], ["O", 0.6607, 0.8302, 0.9663], ["O", 0.3507, 0.1886, 0.964], ["O", 0.105, 0.0794, 0.9132], ["O", 0.161, 0.5001, 0.6552], ["Ga", 0.3937, 0.1116, 0.7332], ["O", 0.0593, 0.1935, 0.7525], ["O", 0.9987, 0.5267, 0.964], ["O", 0.3277, 0.1609, 0.61], ["O", 0.7431, 0.2964, 0.7611], ["O", 0.175, 0.7494, 0.7951], ["O", 0.1524, 0.3339, 0.611], ["O", 0.8892, 0.3923, 0.8782], ["Ga", 0.6002, 0.4499, 0.6993], ["O", 0.8448, 0.1495, 0.9636], ["Ga", 0.1247, 0.3739, 0.8001], ["Ga", 0.7176, 0.9916, 0.942], ["Ga", 0.4907, 0.464, 0.8829], ["In", 0.6942, 0.6793, 0.9389], ["O", 0.4496, 0.313, 0.7205], ["Ga", 0.1369, 0.2318, 0.8892], ["Ga", 0.9989, 0.3393, 0.6337], ["O", 0.0285, 0.2732, 0.9158], ["O", 0.4753, 0.892, 0.8586], ["O", 0.0041, 0.1935, 0.6587], ["O", 0.9206, 0.724, 0.9173], ["O", 0.6942, 0.0826, 0.9081], ["O", 0.0424, 0.6787, 0.6612], ["Ga", 0.6339, 0.1208, 0.7795], ["Ga", 0.139, 0.1491, 0.6428], ["O", 0.6009, 0.6068, 0.8603], ["Ga", 0.1926, 0.684, 0.6374], ["Ga", 0.7682, 0.7457, 0.8471], ["O", 0.9005, 0.2594, 0.7078], ["O", 0.1699, 0.8299, 0.9646], ["O", 0.9641, 0.7861, 0.7058], ["O", 0.4413, 0.7385, 0.8153]]}, "structure_after_r2scan": {"lattice_angstrom": [[9.228, 5.328, 0.0], [-9.228, 5.328, 0.0], [0.0, 0.0, 47.547]], "sites_fractional": [["Si", 0.0004, 0.5007, 0.5759], ["Si", 0.1692, 0.8314, 0.5763], ["Si", 0.0012, 0.0023, 0.5764], ["Si", 0.1641, 0.3324, 0.5759], ["Si", 0.3304, 0.6625, 0.5769], ["Si", 0.3311, 0.1635, 0.5756], ["Si", 0.4959, 0.495, 0.5768], ["Si", 0.6652, 0.833, 0.5764], ["Si", 0.4977, 0.9993, 0.576], ["Si", 0.6645, 0.3333, 0.5764], ["Si", 0.8322, 0.6668, 0.5767], ["Si", 0.8334, 0.1673, 0.5756], ["C", 0.1663, 0.6652, 0.5628], ["C", 0.3317, 0.9986, 0.5624], ["C", 0.1661, 0.1669, 0.5632], ["C", 0.3322, 0.4983, 0.5633], ["C", 0.4975, 0.8313, 0.5639], ["C", 0.4984, 0.331, 0.5631], ["C", 0.6643, 0.6639, 0.5638], ["C", 0.8336, 0.0002, 0.5631], ["C", 0.666, 0.1667, 0.5633], ["C", 0.8326, 0.5004, 0.5638], ["C", 0.0006, 0.8335, 0.5641], ["C", 0.9994, 0.3339, 0.5627], ["Si", 0.1668, 0.6664, 0.5234], ["Si", 0.333, 0.9996, 0.5232], ["Si", 0.1663, 0.1666, 0.5234], ["Si", 0.3332, 0.4998, 0.5235], ["Si", 0.4993, 0.8326, 0.5238], ["Si", 0.4997, 0.3329, 0.5234], ["Si", 0.666, 0.6658, 0.5238], ["Si", 0.8335, 0.0001, 0.5235], ["Si", 0.6664, 0.1667, 0.5235], ["Si", 0.8331, 0.5002, 0.5236], ["Si", 0.0001, 0.8334, 0.5238], ["Si", 0.0, 0.3336, 0.5232], ["C", 0.1667, 0.5, 0.5103], ["C", 0.3333, 0.8333, 0.5103], ["C", 0.1667, 1.0, 0.5103], ["C", 0.3333, 0.3333, 0.5103], ["C", 0.5, 0.6667, 0.5103], ["C", 0.5, 0.1667, 0.5103], ["C", 0.6667, 0.5, 0.5103], ["C", 0.8333, 0.8333, 0.5103], ["C", 0.6667, 1.0, 0.5103], ["C", 0.8333, 0.3333, 0.5103], ["C", 0.0, 0.6667, 0.5103], ["C", 0.0, 0.1667, 0.5103], ["Si", 0.1667, 0.5, 0.4704], ["Si", 0.3333, 0.8333, 0.4704], ["Si", 0.1667, 1.0, 0.4704], ["Si", 0.3333, 0.3333, 0.4704], ["Si", 0.5, 0.6667, 0.4704], ["Si", 0.5, 0.1667, 0.4704], ["Si", 0.6667, 0.5, 0.4704], ["Si", 0.8333, 0.8333, 0.4704], ["Si", 0.6667, 1.0, 0.4704], ["Si", 0.8333, 0.3333, 0.4704], ["Si", 0.0, 0.6667, 0.4704], ["Si", 0.0, 0.1667, 0.4704], ["C", 0.1667, 0.6667, 0.4572], ["C", 0.3333, 0.0, 0.4572], ["C", 0.1667, 0.1667, 0.4572], ["C", 0.3333, 0.5, 0.4572], ["C", 0.5, 0.8333, 0.4572], ["C", 0.5, 0.3333, 0.4572], ["C", 0.6667, 0.6667, 0.4572], ["C", 0.8333, 0.0, 0.4572], ["C", 0.6667, 0.1667, 0.4572], ["C", 0.8333, 0.5, 0.4572], ["C", 0.0, 0.8333, 0.4572], ["C", 0.0, 0.3333, 0.4572], ["Si", 0.1667, 0.6667, 0.4175], ["Si", 0.3333, 0.0, 0.4175], ["Si", 0.1667, 0.1667, 0.4175], ["Si", 0.3333, 0.5, 0.4175], ["Si", 0.5, 0.8333, 0.4175], ["Si", 0.5, 0.3333, 0.4175], ["Si", 0.6667, 0.6667, 0.4175], ["Si", 0.8333, 0.0, 0.4175], ["Si", 0.6667, 0.1667, 0.4175], ["Si", 0.8333, 0.5, 0.4175], ["Si", 0.0, 0.8333, 0.4175], ["Si", 0.0, 0.3333, 0.4175], ["C", 1.0, 0.5, 0.4044], ["C", 0.1667, 0.8333, 0.4044], ["C", 0.0, 0.0, 0.4044], ["C", 0.1667, 0.3333, 0.4044], ["C", 0.3333, 0.6667, 0.4044], ["C", 0.3333, 0.1667, 0.4044], ["C", 0.5, 0.5, 0.4044], ["C", 0.6667, 0.8333, 0.4044], ["C", 0.5, 1.0, 0.4044], ["C", 0.6667, 0.3333, 0.4044], ["C", 0.8333, 0.6667, 0.4044], ["C", 0.8333, 0.1667, 0.4044], ["Si", 1.0, 0.5, 0.3645], ["Si", 0.1667, 0.8333, 0.3645], ["Si", 0.0, 0.0, 0.3645], ["Si", 0.1667, 0.3333, 0.3645], ["Si", 0.3333, 0.6667, 0.3645], ["Si", 0.3333, 0.1667, 0.3645], ["Si", 0.5, 0.5, 0.3645], ["Si", 0.6667, 0.8333, 0.3645], ["Si", 0.5, 1.0, 0.3645], ["Si", 0.6667, 0.3333, 0.3645], ["Si", 0.8333, 0.6667, 0.3645], ["Si", 0.8333, 0.1667, 0.3645], ["C", 0.1667, 0.6667, 0.3513], ["C", 0.3333, 0.0, 0.3513], ["C", 0.1667, 0.1667, 0.3513], ["C", 0.3333, 0.5, 0.3513], ["C", 0.5, 0.8333, 0.3513], ["C", 0.5, 0.3333, 0.3513], ["C", 0.6667, 0.6667, 0.3513], ["C", 0.8333, 0.0, 0.3513], ["C", 0.6667, 0.1667, 0.3513], ["C", 0.8333, 0.5, 0.3513], ["C", 0.0, 0.8333, 0.3513], ["C", 0.0, 0.3333, 0.3513], ["H", 0.1667, 0.6667, 0.3288], ["H", 0.3333, 0.0, 0.3288], ["H", 0.1667, 0.1667, 0.3288], ["H", 0.3333, 0.5, 0.3288], ["H", 0.5, 0.8333, 0.3288], ["H", 0.5, 0.3333, 0.3288], ["H", 0.6667, 0.6667, 0.3288], ["H", 0.8333, 0.0, 0.3288], ["H", 0.6667, 0.1667, 0.3288], ["H", 0.8333, 0.5, 0.3288], ["H", 0.0, 0.8333, 0.3288], ["H", 0.0, 0.3333, 0.3288], ["Si", 0.0007, 0.5001, 0.9994], ["Si", 0.1689, 0.8326, 1.0], ["Si", 0.9975, 0.0008, 0.0002], ["Si", 0.1686, 0.3342, 0.9993], ["Si", 0.334, 0.6685, 0.9995], ["Si", 0.3316, 0.1682, 0.9997], ["Si", 0.5004, 0.5024, 0.0015], ["Si", 0.6655, 0.8341, 0.0007], ["Si", 0.5033, 0.0034, 0.0001], ["Si", 0.6672, 0.3332, 0.9997], ["Si", 0.834, 0.6652, 0.0015], ["Si", 0.8343, 0.1657, 0.9989], ["C", 0.167, 0.6669, 0.0134], ["C", 0.3334, 0.0019, 0.0124], ["C", 0.1656, 0.1654, 0.0131], ["C", 0.3337, 0.5018, 0.013], ["C", 0.5007, 0.8348, 0.0135], ["C", 0.4988, 0.3331, 0.0132], ["C", 0.6679, 0.6682, 0.0135], ["C", 0.8325, 0.9992, 0.0135], ["C", 0.6693, 0.1687, 0.0129], ["C", 0.8333, 0.499, 0.0135], ["C", 0.0018, 0.8347, 0.0125], ["C", 0.0009, 0.3336, 0.0122], ["Si", 0.1667, 0.6665, 0.0528], ["Si", 0.333, 0.0003, 0.0526], ["Si", 0.1664, 0.1662, 0.0528], ["Si", 0.3329, 0.5004, 0.0528], ["Si", 0.5002, 0.8336, 0.0529], ["Si", 0.4994, 0.3327, 0.0529], ["Si", 0.6668, 0.667, 0.0532], ["Si", 0.833, 1.0, 0.053], ["Si", 0.6676, 0.1671, 0.0526], ["Si", 0.8333, 0.4992, 0.0529], ["Si", 0.0007, 0.8338, 0.0528], ["Si", 0.0, 0.3334, 0.0523], ["C", 0.1667, 0.5, 0.0661], ["C", 0.3333, 0.8333, 0.0661], ["C", 0.1667, 1.0, 0.0661], ["C", 0.3333, 0.3333, 0.0661], ["C", 0.5, 0.6667, 0.0661], ["C", 0.5, 0.1667, 0.0661], ["C", 0.6667, 0.5, 0.0661], ["C", 0.8333, 0.8333, 0.0661], ["C", 0.6667, 1.0, 0.0661], ["C", 0.8333, 0.3333, 0.0661], ["C", 0.0, 0.6667, 0.0661], ["C", 0.0, 0.1667, 0.0661], ["Si", 0.1667, 0.5, 0.1059], ["Si", 0.3333, 0.8333, 0.1059], ["Si", 0.1667, 1.0, 0.1059], ["Si", 0.3333, 0.3333, 0.1059], ["Si", 0.5, 0.6667, 0.1059], ["Si", 0.5, 0.1667, 0.1059], ["Si", 0.6667, 0.5, 0.1059], ["Si", 0.8333, 0.8333, 0.1059], ["Si", 0.6667, 1.0, 0.1059], ["Si", 0.8333, 0.3333, 0.1059], ["Si", 0.0, 0.6667, 0.1059], ["Si", 0.0, 0.1667, 0.1059], ["C", 0.1667, 0.6667, 0.1192], ["C", 0.3333, 0.0, 0.1192], ["C", 0.1667, 0.1667, 0.1192], ["C", 0.3333, 0.5, 0.1192], ["C", 0.5, 0.8333, 0.1192], ["C", 0.5, 0.3333, 0.1192], ["C", 0.6667, 0.6667, 0.1192], ["C", 0.8333, 0.0, 0.1192], ["C", 0.6667, 0.1667, 0.1192], ["C", 0.8333, 0.5, 0.1192], ["C", 0.0, 0.8333, 0.1192], ["C", 0.0, 0.3333, 0.1192], ["Si", 0.1667, 0.6667, 0.1589], ["Si", 0.3333, 0.0, 0.1589], ["Si", 0.1667, 0.1667, 0.1589], ["Si", 0.3333, 0.5, 0.1589], ["Si", 0.5, 0.8333, 0.1589], ["Si", 0.5, 0.3333, 0.1589], ["Si", 0.6667, 0.6667, 0.1589], ["Si", 0.8333, 0.0, 0.1589], ["Si", 0.6667, 0.1667, 0.1589], ["Si", 0.8333, 0.5, 0.1589], ["Si", 0.0, 0.8333, 0.1589], ["Si", 0.0, 0.3333, 0.1589], ["C", 1.0, 0.5, 0.172], ["C", 0.1667, 0.8333, 0.172], ["C", 0.0, 0.0, 0.172], ["C", 0.1667, 0.3333, 0.172], ["C", 0.3333, 0.6667, 0.172], ["C", 0.3333, 0.1667, 0.172], ["C", 0.5, 0.5, 0.172], ["C", 0.6667, 0.8333, 0.172], ["C", 0.5, 1.0, 0.172], ["C", 0.6667, 0.3333, 0.172], ["C", 0.8333, 0.6667, 0.172], ["C", 0.8333, 0.1667, 0.172], ["Si", 1.0, 0.5, 0.2118], ["Si", 0.1667, 0.8333, 0.2118], ["Si", 0.0, 0.0, 0.2118], ["Si", 0.1667, 0.3333, 0.2118], ["Si", 0.3333, 0.6667, 0.2118], ["Si", 0.3333, 0.1667, 0.2118], ["Si", 0.5, 0.5, 0.2118], ["Si", 0.6667, 0.8333, 0.2118], ["Si", 0.5, 1.0, 0.2118], ["Si", 0.6667, 0.3333, 0.2118], ["Si", 0.8333, 0.6667, 0.2118], ["Si", 0.8333, 0.1667, 0.2118], ["C", 0.1667, 0.6667, 0.2251], ["C", 0.3333, 0.0, 0.2251], ["C", 0.1667, 0.1667, 0.2251], ["C", 0.3333, 0.5, 0.2251], ["C", 0.5, 0.8333, 0.2251], ["C", 0.5, 0.3333, 0.2251], ["C", 0.6667, 0.6667, 0.2251], ["C", 0.8333, 0.0, 0.2251], ["C", 0.6667, 0.1667, 0.2251], ["C", 0.8333, 0.5, 0.2251], ["C", 0.0, 0.8333, 0.2251], ["C", 0.0, 0.3333, 0.2251], ["H", 0.1667, 0.6667, 0.2476], ["H", 0.3333, 0.0, 0.2476], ["H", 0.1667, 0.1667, 0.2476], ["H", 0.3333, 0.5, 0.2476], ["H", 0.5, 0.8333, 0.2476], ["H", 0.5, 0.3333, 0.2476], ["H", 0.6667, 0.6667, 0.2476], ["H", 0.8333, 0.0, 0.2476], ["H", 0.6667, 0.1667, 0.2476], ["H", 0.8333, 0.5, 0.2476], ["H", 0.0, 0.8333, 0.2476], ["H", 0.0, 0.3333, 0.2476], ["O", 0.6566, 0.3342, 0.9655], ["Ga", 0.1417, 0.1664, 0.9456], ["Ga", 0.7912, 0.7683, 0.6963], ["In", 0.6648, 0.1578, 0.637], ["Ga", 0.356, 0.8425, 0.9491], ["O", 0.0506, 0.4167, 0.7718], ["O", 0.5606, 0.098, 0.7123], ["O", 0.1554, 0.4457, 0.8278], ["O", 0.6197, 0.606, 0.7078], ["O", 0.0047, 0.5038, 0.6109], ["O", 0.957, 0.848, 0.8642], ["O", 0.1226, 0.6624, 0.8449], ["O", 0.3231, 0.8472, 0.6578], ["Ga", 0.4461, 0.6115, 0.6969], ["Ga", 0.482, 0.3209, 0.6367], ["O", 0.4794, 0.1555, 0.6537], ["Ga", 0.8277, 0.8393, 0.6266], ["O", 0.5685, 0.4543, 0.9175], ["Ga", 0.1051, 0.0345, 0.7794], ["Ga", 0.3369, 0.4921, 0.6362], ["O", 0.8709, 0.6665, 0.8156], ["Ga", 0.9833, 0.8627, 0.9034], ["O", 0.7671, 0.4242, 0.7115], ["O", 0.5137, 0.5053, 0.9666], ["O", 0.6564, 0.0124, 0.6673], ["O", 0.8552, 0.3376, 0.6556], ["O", 0.3432, 0.2873, 0.8717], ["Ga", 0.5059, 0.3397, 0.9503], ["O", 0.6375, 0.4531, 0.661], ["O", 0.1686, 0.9925, 0.6564], ["Ga", 0.3276, 0.9973, 0.6333], ["Ga", 0.6128, 0.8773, 0.8305], ["Ga", 0.7403, 0.242, 0.7217], ["O", 0.8137, 0.8529, 0.9189], ["O", 0.675, 0.8374, 0.6102], ["In", 0.0798, 0.4067, 0.6945], ["O", 0.4925, 0.008, 0.6101], ["O", 0.6269, 0.0405, 0.8168], ["O", 0.0472, 0.1376, 0.8056], ["Ga", 0.1795, 0.6035, 0.7587], ["Ga", 0.4702, 0.9384, 0.6855], ["O", 0.9912, 0.0092, 0.9648], ["Ga", 0.1357, 0.843, 0.6812], ["O", 0.8421, 0.6667, 0.9666], ["O", 0.1096, 0.9442, 0.8143], ["O", 0.3072, 0.3997, 0.7803], ["Ga", 0.5699, 0.9367, 0.897], ["Ga", 0.9902, 0.4465, 0.8453], ["Ga", 0.9992, 0.658, 0.9482], ["O", 0.8172, 0.9383, 0.7118], ["O", 0.8402, 0.1814, 0.6102], ["O", 0.8869, 0.579, 0.763], ["O", 0.181, 0.3275, 0.9658], ["In", 0.2794, 0.2939, 0.7402], ["O", 0.3387, 0.6795, 0.9655], ["O", 0.4981, 0.0028, 0.9662], ["O", 0.1894, 0.8283, 0.6106], ["Ga", 0.5023, 0.8542, 0.7445], ["Ga", 0.8366, 0.0549, 0.6804], ["O", 0.2728, 0.1055, 0.7583], ["O", 0.0078, 0.1299, 0.8645], ["Ga", 0.9821, 0.0012, 0.8357], ["O", 0.8346, 0.6756, 0.6122], ["O", 0.4516, 0.9813, 0.761], ["O", 0.7811, 0.8648, 0.8271], ["O", 0.2796, 0.4502, 0.7126], ["Ga", 0.259, 0.6464, 0.8224], ["O", 0.4767, 0.4723, 0.6112], ["Ga", 0.0729, 0.7577, 0.8179], ["Ga", 0.8114, 0.6911, 0.7803], ["Ga", 0.4553, 0.5897, 0.7846], ["Ga", 0.9263, 0.5931, 0.7246], ["O", 0.8362, 0.8698, 0.6634], ["O", 0.6891, 0.9603, 0.7607], ["O", 0.6613, 0.3407, 0.6114], ["O", 0.3769, 0.6687, 0.7585], ["O", 0.3993, 0.8714, 0.9126], ["O", 0.2862, 0.9217, 0.7075], ["Ga", 0.9216, 0.2051, 0.8919], ["Ga", 0.8768, 0.4155, 0.7816], ["O", 0.4619, 0.6288, 0.6602], ["In", 0.8403, 0.5164, 0.6409], ["O", 0.8545, 0.3892, 0.8182], ["O", 0.3124, 0.3126, 0.6525], ["O", 0.091, 0.5768, 0.7233], ["O", 0.3138, 0.64, 0.6114], ["Ga", 0.8708, 0.0017, 0.7477], ["O", 0.0001, 0.0035, 0.6117], ["O", 0.9238, 0.8765, 0.7659], ["O", 0.6236, 0.6135, 0.7739], ["O", 0.4785, 0.7952, 0.7081], ["O", 0.6712, 0.831, 0.9655], ["O", 0.3305, 0.1844, 0.9633], ["O", 0.1451, 0.041, 0.9131], ["O", 0.1593, 0.4883, 0.6544], ["Ga", 0.3903, 0.0748, 0.7327], ["O", 0.0556, 0.155, 0.7516], ["O", 0.9986, 0.5083, 0.9653], ["O", 0.3242, 0.1542, 0.6103], ["O", 0.7372, 0.2541, 0.7617], ["O", 0.1786, 0.7045, 0.7916], ["O", 0.1536, 0.3285, 0.6108], ["O", 0.9204, 0.3573, 0.8776], ["Ga", 0.5963, 0.4198, 0.6987], ["O", 0.8334, 0.1503, 0.9651], ["Ga", 0.1237, 0.3278, 0.7965], ["Ga", 0.8087, 0.9956, 0.9446], ["Ga", 0.5118, 0.4324, 0.881], ["In", 0.6821, 0.663, 0.9407], ["O", 0.4463, 0.279, 0.7192], ["Ga", 0.1692, 0.1841, 0.8872], ["Ga", 0.9979, 0.3293, 0.6328], ["O", 0.0804, 0.242, 0.9145], ["O", 0.5513, 0.8416, 0.866], ["O", 0.0055, 0.1819, 0.6596], ["O", 0.9681, 0.6932, 0.9134], ["O", 0.7531, 0.0642, 0.9102], ["O", 0.0412, 0.6692, 0.6598], ["Ga", 0.6285, 0.079, 0.7808], ["Ga", 0.143, 0.1407, 0.6422], ["O", 0.624, 0.5646, 0.8573], ["Ga", 0.19, 0.6746, 0.6362], ["Ga", 0.789, 0.7125, 0.8462], ["O", 0.8907, 0.2225, 0.708], ["O", 0.1719, 0.823, 0.9643], ["O", 0.9534, 0.7533, 0.7054], ["O", 0.4485, 0.6989, 0.8152]]}, "definitions": "The barrier for holes is the channel's valence edge less the insulator's, and that for electrons is the insulator's conduction edge less the channel's. By our own rule, the glass's valence edge passes over one filled level for every 20 anions, which in oxides usually puts it 0.2 to 0.7 eV under the highest, and with nitrogen can put it further. Its conduction edge passes over up to as many empty levels that are spread over fewer than ten atoms.", "run_times": ["r²SCAN and HSE06 on the channel's crystal (8 atoms): 8 s on 16 vCPUs (Intel Xeon).", "melt, quench and vibrations of the glass with PET-MAD, 6 runs (125 atoms): 2,489 to 2,679 s each on 4 vCPUs (AMD EPYC).", "r²SCAN relaxation of the glass in the DFT code, 6 runs (125 atoms): 216 to 1,384 s each on 16 vCPUs (AMD EPYC, Intel Xeon).", "levels of the glass in the DFT code, once with HSE06 and twice with dielectric-dependent PBE0, 6 runs (125 atoms): 397 to 1,315 s each on 16 vCPUs (AMD EPYC, Intel Xeon).", "melt and quench of the insulator on the channel with PET-MAD, 10 runs (295 atoms): 1,410 to 2,205 s each on 16 vCPUs (AMD EPYC).", "r²SCAN relaxation of the stack in the DFT code, 10 runs (391 atoms): 212 to 518 s each on 16 vCPUs (Intel Xeon)."]}